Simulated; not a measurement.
{"material": "TiCu₂Al on ZnTe(110)", "family": "metallic compounds on III–V and II–VI semiconductors", "design": {"semiconductor": "ZnTe", "face": "(110)", "contact": "TiCu2Al"}, "name": "TiCu₂Al on ZnTe(110)", "semiconductor": "ZnTe", "semiconductor_face": "(110)", "contact": "TiCu2Al", "contact_structure": "relaxed from COD 1541231", "contact_space_group": "Fm-3m", "spin": "none, so any magnetic order is left out", "terminating_element": null, "segregated_element": null, "method": "Periodic cells of alternating semiconductor and contact, each with two interfaces and its own orientation of the contact, which takes the strain. The learned potential PET-MAD chose each cell's endings and arrangement. Our DFT code then relaxed all but the semiconductor's middle in r²SCAN (PAW, 480 eV). A barrier joins r²SCAN's Fermi level to the bulk's HSE06 band edges through the electrostatic potential in that middle, with spin–orbit coupling in the valence edge. It and the interface energy are means of the cell's two interfaces. The interface energy is against the bulk semiconductor and the strained contact, whose strain energy is the learned potential's, at the chemical potentials given, which are in the middle of any range that is left free, and against the pure element for any added atoms. That with no reservoir has each cell at the potentials that favour it least, of those that the two crystals allow. A relaxation has settled once its forces are under 0.12 eV/Å and the next step promises under 0.03 eV, or once they are under 0.35 eV/Å and two steps have gained under 0.03 eV.", "check_against_measurements": {"summary": "This method failed its comparison with measurements on such contacts. Against 47 published barriers of cleanly laid contacts on III–V crystals, nearly all pure metals and two on an antimony-covered face, it was 0.30 eV off (root mean square), and 0.19 eV too low on average. The difference between two contacts on one crystal was 0.22 eV off, which is worse than the 0.17 eV of predicting none, though the difference between two semiconductors under one metal did beat that. These compounds, the ordered alloys and interface energies are unchecked. So these values are this method's, and aren't known to be a real contact's.", "properties": {}}, "notes": ["every interface is clean and at 0 K; the search lets the outer 3 to 4 Å of each crystal mix, which for a reactive metal can take up most or all of the contact, as that may be only 11 Å thick", "the search is short and can miss the lowest arrangement, and the barriers have no image lowering or band bending", "the k-mesh is shifted to leave out the zone's centre, so states at a band's very edge aren't sampled; a negative barrier means that the Fermi level lies in the band, and its size is rough", "VASP supplied the band edges' small steps from the k-mesh to the true extrema, and the spin–orbit shift", "the comparison with measurements above has no II–VI crystal; in a separate one, electron barriers on ZnS, ZnTe and CdTe were nearly 0.4 eV too low"], "caution": "Some of these results are doubtful; see the notes after them.", "electron_barrier_eV": 0.99, "hole_barrier_eV": 0.97, "hse06_band_gap_eV": 1.96, "interface_energy_J_per_m2": 0.87, "interface_energy_with_no_reservoir_J_per_m2": 1.29, "values_are": "means over the cells", "cells_without_a_result": 0, "barrier_standard_error_eV": 0.12, "barrier_standard_error_is": "from the difference between a cell's two interfaces", "chemical_potentials_against_the_elements_eV": {"Zn": -0.57, "Te": -0.57, "Ti": -0.46, "Cu": -0.23, "Al": -0.46}, "cells": [{"contact_face": "(110)", "contact_strains_percent": [2.2, 2.2], "area_angstrom2": 52.9, "formula": "Al14Cu28Te24Ti16Zn20", "electron_barrier_eV": 0.89, "hole_barrier_eV": 1.06, "interface_energy_J_per_m2": 0.7, "k_mesh": [4, 4, 1], "largest_force_eV_per_angstrom": 0.054, "relaxation_settled": true, "thickest_mixed_layer_angstrom": 0.0, "contact_atoms": 58, "contact_atoms_over_3.6_angstrom_from_the_semiconductors": 44, "structure_from_the_learned_potential": {"lattice_angstrom": [[4.324, 6.115, 0.0], [-4.324, 6.115, 0.0], [2.158, 3.047, 40.062]], "species": ["Ti", "Ti", "Al", "Al", "Cu", "Cu", "Cu", "Cu", "Cu", "Cu", "Cu", "Cu", "Al", "Al", "Ti", "Ti", "Ti", "Te", "Te", "Te", "Te", "Zn", "Zn", "Zn", "Zn", "Te", "Te", "Te", "Te", "Zn", "Zn", "Te", "Te", "Zn", "Zn", "Te", "Te", "Zn", "Zn", "Te", "Te", "Zn", "Zn", "Te", "Te", "Zn", "Zn", "Te", "Te", "Zn", "Zn", "Te", "Te", "Zn", "Zn", "Zn", "Zn", "Te", "Te", "Te", "Te", "Ti", "Ti", "Ti", "Al", "Al", "Cu", "Cu", "Cu", "Cu", "Cu", "Cu", "Cu", "Cu", "Al", "Al", "Ti", "Ti", "Ti", "Ti", "Cu", "Cu", "Al", "Al", "Cu", "Cu", "Ti", "Ti", "Cu", "Cu", "Al", "Al", "Cu", "Cu", "Ti", "Ti", "Cu", "Cu", "Al", "Al", "Cu", "Cu"], "cartesian_positions_angstrom": [[2.151, 4.559, -15.991], [-2.174, 4.582, -15.903], [2.151, 7.676, -15.877], [-2.172, 7.616, -15.852], [-0.002, 6.136, -15.853], [4.3, 6.138, -15.852], [-0.012, 3.021, -15.832], [-0.014, 9.135, -15.828], [2.166, 6.03, -14.005], [2.168, 3.148, -13.913], [-2.161, 5.929, -13.831], [-2.162, 3.196, -13.835], [0.022, 4.594, -13.783], [-0.018, 10.712, -13.782], [0.008, 1.517, -13.687], [-0.003, 7.624, -13.686], [2.154, 4.695, -11.838], [-2.161, 7.685, -11.784], [2.163, 7.616, -11.774], [-0.049, 10.79, -9.858], [0.052, 4.672, -9.851], [-2.16, 3.174, -9.685], [-2.154, 9.202, -9.462], [4.264, 6.081, -7.584], [0.062, 6.083, -7.581], [2.162, 7.682, -7.586], [-2.162, 7.55, -7.51], [0.0, 10.701, -5.405], [0.0, 4.586, -5.405], [2.162, 3.057, -5.405], [-2.162, 3.057, -5.405], [-2.162, 7.643, -3.243], [2.162, 7.643, -3.243], [-4.324, 6.115, -3.243], [0.0, 6.115, -3.243], [0.0, 10.701, -1.081], [0.0, 4.586, -1.081], [-2.162, 9.172, -1.081], [-2.162, 3.057, -1.081], [-2.162, 7.643, 1.081], [2.162, 7.643, 1.081], [-4.324, 6.115, 1.081], [0.0, 6.115, 1.081], [0.0, 10.701, 3.243], [0.0, 4.586, 3.243], [-2.162, 9.172, 3.243], [-2.162, 3.057, 3.243], [-2.162, 7.643, 5.405], [2.162, 7.643, 5.405], [-4.324, 6.115, 5.405], [0.0, 6.115, 5.405], [0.001, 4.489, 7.505], [0.002, 10.736, 7.582], [-2.099, 9.14, 7.582], [2.105, 9.137, 7.585], [0.01, 6.14, 9.456], [0.004, 0.113, 9.682], [-2.106, 7.723, 9.847], [2.113, 7.724, 9.852], [-0.004, 10.667, 11.766], [-0.004, 4.621, 11.78], [-0.005, 7.747, 11.838], [-2.161, 4.558, 13.685], [2.151, 4.558, 13.686], [-2.147, 7.642, 13.782], [2.137, 7.645, 13.784], [-0.004, 2.861, 13.83], [-0.005, 0.122, 13.836], [-0.003, 6.192, 13.911], [-0.005, 9.078, 14.007], [2.146, 6.068, 15.829], [-2.176, 6.068, 15.829], [2.156, 3.066, 15.852], [2.136, 9.184, 15.854], [-0.014, 4.548, 15.854], [-0.015, 10.721, 15.881], [-0.016, 1.512, 15.901], [-0.014, 7.605, 15.989], [2.147, 4.572, 17.956], [-2.174, 4.574, 17.956], [-0.013, 3.071, 17.966], [-0.012, 9.21, 17.979], [2.148, 7.626, 17.94], [-2.176, 7.626, 17.94], [-0.014, 6.035, 17.984], [-0.015, 12.188, 17.976], [-0.015, 1.515, 20.034], [-0.015, 7.629, 20.027], [2.148, 6.126, 20.031], [-2.176, 6.127, 20.032], [-0.014, 4.568, 20.032], [-0.014, 10.682, 20.032], [2.146, 9.129, 20.032], [-2.178, 9.128, 20.032], [2.151, 4.573, 22.103], [-2.176, 4.574, 22.104], [-0.011, 3.097, 22.086], [-0.01, 9.186, 22.098], [2.148, 7.627, 22.123], [-2.175, 7.626, 22.124], [-0.011, 6.073, 22.09], [-0.013, 12.15, 22.08]]}, "structure_relaxed_in_r2scan": {"lattice_angstrom": [[4.324, 6.115, 0.0], [-4.324, 6.115, 0.0], [2.159, 3.056, 40.105]], "species": ["Ti", "Ti", "Al", "Al", "Cu", "Cu", "Cu", "Cu", "Cu", "Cu", "Cu", "Cu", "Al", "Al", "Ti", "Ti", "Ti", "Te", "Te", "Te", "Te", "Zn", "Zn", "Zn", "Zn", "Te", "Te", "Te", "Te", "Zn", "Zn", "Te", "Te", "Zn", "Zn", "Te", "Te", "Zn", "Zn", "Te", "Te", "Zn", "Zn", "Te", "Te", "Zn", "Zn", "Te", "Te", "Zn", "Zn", "Te", "Te", "Zn", "Zn", "Zn", "Zn", "Te", "Te", "Te", "Te", "Ti", "Ti", "Ti", "Al", "Al", "Cu", "Cu", "Cu", "Cu", "Cu", "Cu", "Cu", "Cu", "Al", "Al", "Ti", "Ti", "Ti", "Ti", "Cu", "Cu", "Al", "Al", "Cu", "Cu", "Ti", "Ti", "Cu", "Cu", "Al", "Al", "Cu", "Cu", "Ti", "Ti", "Cu", "Cu", "Al", "Al", "Cu", "Cu"], "cartesian_positions_angstrom": [[2.155, 4.547, -15.982], [-2.168, 4.564, -15.885], [2.154, 7.657, -15.874], [-2.17, 7.601, -15.855], [0.002, 6.131, -15.862], [4.305, 6.132, -15.862], [-0.004, 2.997, -15.84], [-0.013, 9.111, -15.838], [2.162, 6.031, -13.967], [2.162, 3.101, -13.877], [-2.162, 5.94, -13.814], [-2.163, 3.155, -13.809], [0.018, 4.576, -13.8], [-0.021, 10.691, -13.8], [-0.01, 1.492, -13.678], [0.007, 7.605, -13.678], [2.16, 4.67, -11.834], [-2.163, 7.664, -11.755], [2.161, 7.592, -11.725], [-0.029, 10.807, -9.844], [0.029, 4.692, -9.842], [-2.162, 3.181, -9.682], [-2.16, 9.251, -9.453], [4.266, 6.092, -7.6], [0.058, 6.093, -7.598], [2.162, 7.69, -7.57], [-2.162, 7.573, -7.505], [0.0, 10.701, -5.405], [0.0, 4.586, -5.405], [2.162, 3.057, -5.405], [-2.162, 3.057, -5.405], [-2.162, 7.643, -3.243], [2.162, 7.643, -3.243], [-4.324, 6.115, -3.243], [0.0, 6.115, -3.243], [0.0, 10.701, -1.081], [0.0, 4.586, -1.081], [-2.162, 9.172, -1.081], [-2.162, 3.057, -1.081], [-2.162, 7.643, 1.081], [2.162, 7.643, 1.081], [-4.324, 6.115, 1.081], [0.0, 6.115, 1.081], [0.0, 10.701, 3.243], [0.0, 4.586, 3.243], [-2.162, 9.172, 3.243], [-2.162, 3.057, 3.243], [-2.162, 7.643, 5.405], [2.162, 7.643, 5.405], [-4.324, 6.115, 5.405], [0.0, 6.115, 5.405], [0.001, 4.512, 7.501], [0.001, 10.746, 7.567], [-2.103, 9.15, 7.597], [2.105, 9.148, 7.598], [0.002, 6.189, 9.447], [0.002, 0.122, 9.678], [-2.131, 7.746, 9.837], [2.133, 7.746, 9.84], [-0.004, 10.645, 11.717], [-0.004, 4.602, 11.747], [-0.002, 7.724, 11.826], [-2.175, 4.542, 13.668], [2.166, 4.542, 13.669], [-2.147, 7.628, 13.789], [2.138, 7.628, 13.79], [-0.004, 2.877, 13.803], [-0.004, 0.092, 13.801], [-0.004, 6.153, 13.867], [-0.004, 9.084, 13.958], [2.147, 6.05, 15.827], [-2.168, 6.05, 15.827], [2.162, 3.069, 15.85], [2.141, 9.184, 15.851], [-0.01, 4.539, 15.843], [-0.01, 10.71, 15.863], [-0.009, 1.503, 15.875], [-0.009, 7.599, 15.97], [2.149, 4.568, 17.962], [-2.17, 4.568, 17.962], [-0.01, 3.058, 17.957], [-0.01, 9.203, 17.97], [2.154, 7.621, 17.939], [-2.175, 7.621, 17.939], [-0.01, 6.034, 17.981], [-0.011, 12.192, 17.969], [-0.011, 1.508, 20.052], [-0.011, 7.622, 20.037], [2.151, 6.123, 20.045], [-2.173, 6.123, 20.045], [-0.011, 4.562, 20.046], [-0.011, 10.676, 20.044], [2.15, 9.124, 20.045], [-2.173, 9.124, 20.045], [2.153, 4.569, 22.129], [-2.174, 4.569, 22.129], [-0.01, 3.089, 22.12], [-0.01, 9.174, 22.133], [2.149, 7.623, 22.152], [-2.17, 7.622, 22.152], [-0.01, 6.079, 22.122], [-0.01, 12.151, 22.11]]}}, {"contact_face": "(110)", "contact_strains_percent": [2.2, 2.2], "area_angstrom2": 79.3, "formula": "Al21Cu43Te36Ti21Zn33", "electron_barrier_eV": 1.09, "hole_barrier_eV": 0.87, "interface_energy_J_per_m2": 1.04, "rough_electron_barriers_at_the_semiconductors_upper_and_lower_faces_from_the_field_in_its_middle_eV": [0.84, 1.33], "k_mesh": [4, 4, 1], "largest_force_eV_per_angstrom": 0.078, "relaxation_settled": true, "thickest_mixed_layer_angstrom": 0.1, "contact_atoms": 85, "contact_atoms_over_3.6_angstrom_from_the_semiconductors": 63, "structure_from_the_learned_potential": {"lattice_angstrom": [[4.324, 6.115, 0.0], [-8.647, 6.115, 0.0], [0.46, -4.841, 40.436]], "species": ["Ti", "Ti", "Ti", "Al", "Cu", "Cu", "Cu", "Al", "Cu", "Al", "Cu", "Cu", "Cu", "Al", "Cu", "Al", "Cu", "Al", "Cu", "Ti", "Cu", "Cu", "Ti", "Ti", "Zn", "Te", "Te", "Te", "Te", "Te", "Te", "Zn", "Zn", "Zn", "Zn", "Zn", "Te", "Te", "Zn", "Te", "Te", "Te", "Te", "Zn", "Zn", "Zn", "Te", "Te", "Te", "Zn", "Zn", "Zn", "Te", "Te", "Te", "Zn", "Zn", "Zn", "Te", "Te", "Te", "Zn", "Zn", "Zn", "Te", "Te", "Te", "Zn", "Zn", "Zn", "Te", "Te", "Te", "Zn", "Zn", "Zn", "Te", "Zn", "Zn", "Te", "Te", "Zn", "Zn", "Zn", "Zn", "Te", "Te", "Te", "Te", "Te", "Te", "Cu", "Zn", "Zn", "Cu", "Cu", "Ti", "Ti", "Ti", "Cu", "Al", "Cu", "Al", "Cu", "Al", "Cu", "Cu", "Ti", "Cu", "Al", "Cu", "Cu", "Al", "Ti", "Cu", "Ti", "Al", "Cu", "Ti", "Ti", "Ti", "Al", "Al", "Al", "Cu", "Cu", "Cu", "Cu", "Cu", "Cu", "Ti", "Ti", "Ti", "Al", "Al", "Al", "Cu", "Cu", "Cu", "Cu", "Cu", "Cu", "Ti", "Ti", "Ti", "Al", "Al", "Al", "Cu", "Cu", "Cu", "Cu", "Cu", "Cu"], "cartesian_positions_angstrom": [[-3.61, 2.614, -16.008], [2.097, 4.648, -16.007], [-5.109, 6.672, -15.997], [-7.903, 5.684, -15.966], [-1.465, 10.205, -16.007], [-2.907, 5.202, -15.991], [-4.318, 9.275, -15.987], [-2.219, 7.708, -15.934], [-0.145, 6.159, -15.947], [-0.823, 3.6, -15.901], [1.339, 2.1, -15.901], [-1.403, 1.051, -15.84], [3.596, 5.101, -14.06], [-5.771, 8.792, -13.989], [0.64, 4.168, -14.003], [1.338, 6.596, -13.939], [-0.586, 8.252, -13.948], [-4.334, 4.613, -13.923], [-3.831, 7.112, -13.914], [-2.87, 9.694, -13.894], [-6.413, 6.099, -13.854], [-2.274, 3.06, -13.836], [-1.549, 5.68, -13.806], [0.003, 1.601, -13.715], [-3.923, 11.616, -11.96], [-2.198, 7.75, -11.961], [-1.868, 1.506, -11.71], [-6.644, 7.783, -11.688], [-4.322, 4.663, -9.948], [-0.045, 4.806, -9.912], [-4.273, 10.616, -9.604], [-2.138, 3.293, -9.523], [-2.006, 9.209, -9.502], [1.993, 3.284, -9.49], [-4.335, 6.007, -7.669], [0.006, 6.072, -7.61], [2.155, 7.651, -7.556], [-6.464, 7.641, -7.552], [0.007, 0.061, -7.515], [-2.175, 7.568, -7.512], [-4.324, 4.586, -5.405], [-4.324, 10.701, -5.405], [0.0, 4.586, -5.405], [-2.162, 9.172, -5.405], [-6.486, 9.172, -5.405], [-2.162, 3.057, -5.405], [-2.162, 7.643, -3.243], [-6.486, 7.643, -3.243], [-2.162, 1.529, -3.243], [-4.324, 6.115, -3.243], [-8.647, 6.115, -3.243], [0.0, 6.115, -3.243], [-4.324, 4.586, -1.081], [-4.324, 10.701, -1.081], [0.0, 4.586, -1.081], [-2.162, 9.172, -1.081], [-6.486, 9.172, -1.081], [-2.162, 3.057, -1.081], [-2.162, 7.643, 1.081], [-6.486, 7.643, 1.081], [-2.162, 1.529, 1.081], [-4.324, 6.115, 1.081], [-8.647, 6.115, 1.081], [0.0, 6.115, 1.081], [-4.324, 4.586, 3.243], [-4.324, 10.701, 3.243], [0.0, 4.586, 3.243], [-2.162, 9.172, 3.243], [-6.486, 9.172, 3.243], [-2.162, 3.057, 3.243], [-2.162, 7.643, 5.405], [-6.486, 7.643, 5.405], [-2.162, 1.529, 5.405], [-4.324, 6.115, 5.405], [-8.647, 6.115, 5.405], [0.0, 6.115, 5.405], [-4.326, 4.527, 7.515], [-2.202, 9.195, 7.524], [-2.134, 3.063, 7.542], [0.019, 4.579, 7.564], [-4.344, 10.701, 7.579], [-6.48, 9.139, 7.593], [-4.314, 6.155, 9.535], [-0.032, 6.23, 9.598], [-8.599, 6.152, 9.666], [-2.187, 7.7, 9.73], [-2.126, 1.536, 9.734], [-6.454, 7.656, 9.817], [-4.159, 4.514, 11.783], [-0.19, 4.771, 11.841], [-4.556, 11.044, 12.107], [-5.553, 8.36, 12.126], [-1.918, 2.557, 12.148], [-3.178, 7.44, 12.214], [1.954, 4.198, 13.466], [-4.841, 6.36, 13.825], [-2.379, 4.96, 13.902], [3.249, 6.699, 14.148], [-4.136, 9.051, 14.149], [-0.372, 3.132, 14.145], [-5.393, 3.823, 14.151], [-7.369, 5.412, 14.183], [0.417, 6.048, 14.18], [-1.795, 7.533, 14.217], [-6.812, 7.904, 14.205], [-3.112, 2.33, 14.264], [-3.796, 4.37, 16.041], [1.201, 3.924, 16.071], [-1.084, 5.413, 16.111], [-3.267, 6.918, 16.13], [-2.522, 9.446, 16.169], [0.412, 1.33, 16.218], [-4.64, 11.014, 16.192], [-6.017, 5.912, 16.174], [1.862, 6.501, 16.267], [-0.326, 7.974, 16.213], [-1.697, 2.885, 16.225], [-5.386, 8.458, 16.308], [-3.898, 9.008, 18.286], [-1.004, 0.826, 18.289], [-2.489, 4.902, 18.234], [-6.808, 7.963, 18.288], [0.384, 5.92, 18.227], [-5.333, 3.891, 18.206], [-3.152, 2.345, 18.263], [-4.626, 6.482, 18.27], [2.549, 4.383, 18.253], [-1.803, 7.428, 18.25], [-7.497, 5.423, 18.252], [-0.266, 3.398, 18.238], [1.135, 3.892, 20.353], [-0.309, 7.971, 20.31], [-6.069, 5.915, 20.353], [-1.736, 2.873, 20.317], [-3.197, 6.945, 20.317], [-4.629, 11.019, 20.31], [-2.43, 9.503, 20.341], [0.464, 1.355, 20.358], [-1.007, 5.431, 20.304], [-5.381, 8.458, 20.356], [1.816, 6.427, 20.315], [-3.943, 4.378, 20.321], [-2.467, 4.9, 22.366], [-3.916, 8.978, 22.417], [-1.021, 0.834, 22.377], [-5.36, 3.883, 22.43], [-6.778, 7.962, 22.462], [0.419, 5.927, 22.39], [2.63, 4.427, 22.381], [-3.162, 2.36, 22.39], [-4.584, 6.449, 22.395], [-0.34, 3.365, 22.406], [-1.774, 7.441, 22.359], [-7.574, 5.382, 22.408]]}, "structure_relaxed_in_r2scan": {"lattice_angstrom": [[4.324, 6.115, 0.0], [-8.647, 6.115, 0.0], [0.451, -4.835, 40.49]], "species": ["Ti", "Ti", "Ti", "Al", "Cu", "Cu", "Cu", "Al", "Cu", "Al", "Cu", "Cu", "Cu", "Al", "Cu", "Al", "Cu", "Al", "Cu", "Ti", "Cu", "Cu", "Ti", "Ti", "Zn", "Te", "Te", "Te", "Te", "Te", "Te", "Zn", "Zn", "Zn", "Zn", "Zn", "Te", "Te", "Zn", "Te", "Te", "Te", "Te", "Zn", "Zn", "Zn", "Te", "Te", "Te", "Zn", "Zn", "Zn", "Te", "Te", "Te", "Zn", "Zn", "Zn", "Te", "Te", "Te", "Zn", "Zn", "Zn", "Te", "Te", "Te", "Zn", "Zn", "Zn", "Te", "Te", "Te", "Zn", "Zn", "Zn", "Te", "Zn", "Zn", "Te", "Te", "Zn", "Zn", "Zn", "Zn", "Te", "Te", "Te", "Te", "Te", "Te", "Cu", "Zn", "Zn", "Cu", "Cu", "Ti", "Ti", "Ti", "Cu", "Al", "Cu", "Al", "Cu", "Al", "Cu", "Cu", "Ti", "Cu", "Al", "Cu", "Cu", "Al", "Ti", "Cu", "Ti", "Al", "Cu", "Ti", "Ti", "Ti", "Al", "Al", "Al", "Cu", "Cu", "Cu", "Cu", "Cu", "Cu", "Ti", "Ti", "Ti", "Al", "Al", "Al", "Cu", "Cu", "Cu", "Cu", "Cu", "Cu", "Ti", "Ti", "Ti", "Al", "Al", "Al", "Cu", "Cu", "Cu", "Cu", "Cu", "Cu"], "cartesian_positions_angstrom": [[-3.597, 2.63, -16.029], [2.101, 4.646, -15.999], [-5.104, 6.675, -16.028], [-7.902, 5.68, -15.974], [-1.467, 10.207, -16.019], [-2.913, 5.215, -16.012], [-4.325, 9.272, -16.003], [-2.215, 7.714, -15.965], [-0.132, 6.185, -15.953], [-0.817, 3.613, -15.928], [1.344, 2.102, -15.908], [-1.399, 1.059, -15.849], [3.606, 5.1, -14.061], [-5.767, 8.783, -13.979], [0.624, 4.155, -14.003], [1.357, 6.606, -13.946], [-0.581, 8.252, -13.985], [-4.329, 4.619, -13.944], [-3.806, 7.13, -13.979], [-2.879, 9.707, -13.893], [-6.406, 6.114, -13.88], [-2.239, 3.076, -13.852], [-1.541, 5.677, -13.806], [-0.001, 1.616, -13.73], [-3.935, 11.613, -11.95], [-2.202, 7.764, -12.008], [-1.87, 1.47, -11.709], [-6.689, 7.801, -11.685], [-4.322, 4.661, -9.92], [-0.051, 4.8, -9.901], [-4.287, 10.609, -9.595], [-2.14, 3.286, -9.519], [-2.016, 9.224, -9.49], [1.982, 3.28, -9.484], [-4.335, 6.004, -7.67], [0.004, 6.065, -7.616], [2.151, 7.646, -7.55], [-6.467, 7.637, -7.539], [0.005, 0.055, -7.53], [-2.171, 7.566, -7.503], [-4.324, 4.586, -5.405], [-4.324, 10.701, -5.405], [0.0, 4.586, -5.405], [-2.162, 9.172, -5.405], [-6.486, 9.172, -5.405], [-2.162, 3.057, -5.405], [-2.162, 7.643, -3.243], [-6.486, 7.643, -3.243], [-2.162, 1.529, -3.243], [-4.324, 6.115, -3.243], [-8.647, 6.115, -3.243], [0.0, 6.115, -3.243], [-4.324, 4.586, -1.081], [-4.324, 10.701, -1.081], [0.0, 4.586, -1.081], [-2.162, 9.172, -1.081], [-6.486, 9.172, -1.081], [-2.162, 3.057, -1.081], [-2.162, 7.643, 1.081], [-6.486, 7.643, 1.081], [-2.162, 1.529, 1.081], [-4.324, 6.115, 1.081], [-8.647, 6.115, 1.081], [0.0, 6.115, 1.081], [-4.324, 4.586, 3.243], [-4.324, 10.701, 3.243], [0.0, 4.586, 3.243], [-2.162, 9.172, 3.243], [-6.486, 9.172, 3.243], [-2.162, 3.057, 3.243], [-2.162, 7.643, 5.405], [-6.486, 7.643, 5.405], [-2.162, 1.529, 5.405], [-4.324, 6.115, 5.405], [-8.647, 6.115, 5.405], [0.0, 6.115, 5.405], [-4.326, 4.527, 7.513], [-2.206, 9.193, 7.528], [-2.132, 3.062, 7.552], [0.023, 4.574, 7.551], [-4.344, 10.698, 7.569], [-6.48, 9.123, 7.609], [-4.322, 6.154, 9.537], [-0.061, 6.218, 9.601], [-8.598, 6.151, 9.667], [-2.198, 7.703, 9.72], [-2.141, 1.513, 9.704], [-6.447, 7.657, 9.824], [-4.142, 4.497, 11.781], [-0.233, 4.748, 11.818], [-4.558, 11.074, 12.118], [-5.532, 8.414, 12.119], [-1.898, 2.497, 12.127], [-3.186, 7.51, 12.209], [1.928, 4.204, 13.428], [-4.795, 6.389, 13.915], [-2.367, 4.959, 13.873], [3.195, 6.65, 14.15], [-4.121, 9.077, 14.142], [-0.372, 3.101, 14.12], [-5.427, 3.837, 14.12], [-7.389, 5.434, 14.202], [0.413, 6.062, 14.149], [-1.812, 7.535, 14.208], [-6.801, 7.905, 14.174], [-3.096, 2.343, 14.238], [-3.81, 4.381, 15.999], [1.228, 3.976, 16.039], [-1.083, 5.414, 16.093], [-3.269, 6.916, 16.115], [-2.518, 9.443, 16.173], [0.407, 1.376, 16.182], [-4.637, 11.022, 16.21], [-6.044, 5.913, 16.183], [1.859, 6.543, 16.294], [-0.317, 7.977, 16.181], [-1.695, 2.899, 16.206], [-5.386, 8.456, 16.285], [-3.908, 9.001, 18.282], [-0.99, 0.824, 18.292], [-2.489, 4.911, 18.229], [-6.809, 7.965, 18.276], [0.383, 5.915, 18.23], [-5.327, 3.89, 18.205], [-3.143, 2.337, 18.253], [-4.627, 6.478, 18.271], [2.545, 4.374, 18.268], [-1.799, 7.438, 18.235], [-7.495, 5.413, 18.269], [-0.266, 3.402, 18.221], [1.128, 3.895, 20.37], [-0.316, 7.978, 20.318], [-6.065, 5.916, 20.37], [-1.734, 2.876, 20.32], [-3.2, 6.949, 20.331], [-4.63, 11.021, 20.327], [-2.436, 9.506, 20.344], [0.47, 1.351, 20.372], [-1.012, 5.428, 20.315], [-5.388, 8.474, 20.356], [1.811, 6.439, 20.327], [-3.944, 4.388, 20.324], [-2.473, 4.905, 22.396], [-3.913, 8.987, 22.444], [-1.02, 0.829, 22.41], [-5.363, 3.882, 22.45], [-6.778, 7.97, 22.483], [0.412, 5.931, 22.41], [2.63, 4.422, 22.402], [-3.154, 2.349, 22.407], [-4.592, 6.451, 22.435], [-0.348, 3.374, 22.433], [-1.783, 7.445, 22.388], [-7.563, 5.389, 22.429]]}}], "notes_on_the_results": {"notes": ["in cell 1 the two interfaces together are rich in the semiconductor's anions, as the search could choose among a face's endings and add atoms; a real contact with fewer to draw on could have another barrier", "the search could add or remove atoms at the chemical potentials given, as if from a reservoir, and the interface energy includes what that gained; had the two crystals been their only source, with pure elements left over, the same cells would give 1.29 J/m², or less if those elements reacted in turn", "the calculated gap is 0.2 to 0.4 eV narrower than the measured one"]}, "run_times": ["structure search with the learned potential PET-MAD, 3 runs (102 to 216 atoms): 625 to 1,020 s each on 16 vCPUs (AMD EPYC).", "r²SCAN relaxation in our DFT code, 2 runs (102 to 154 atoms): 125 to 251 s each on 16 vCPUs (Intel Xeon).", "r²SCAN single point in our DFT code (102 atoms): 520 s on 16 vCPUs (AMD EPYC).", "r²SCAN single point in our DFT code (154 atoms): 186 s on 60 vCPUs (Intel Xeon)."]}